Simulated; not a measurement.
{"series": "GaN with 2n Mg on cation sites and n Nb on cation sites, in a cell of 48 formula units, stress-free", "what_changes": "the number n", "about": "These values are gathered from the members' own records, and the series may have further members that aren't given here. A pair of members is compared in the methods that have both. The methods disagree on it if two put it in opposite orders, each by more than any stated margin, and it's otherwise too close to tell if one is within that margin. Signs are counted likewise. A percentage is null where the mean size is within the margin. Agreement between methods doesn't show that they're right.", "quantities": [{"quantity": "the rock salt phase's energy over the wurtzite phase's, in meV per formula unit", "methods_and_checks": ["DFT, from structures that the learned potential PET-MAD proposed. Each semilocal functional has its own relaxations, and any other method is a single point on those of r²SCAN+rVV10. Rock salt's cations are always quasi-random. The nearest checks against measurements follow, for r²SCAN+rVV10. The dopant's share past which rock salt is lower than wurtzite, against where it first appears in films: 33% off on 4 values (mark 25%). This missed our marks. It's 49% against 35 to 40% in AlScN, 37% against 58% in ZnMgO, and 19% against 30% in AlCrN."], "members": [{"member": "n = 0 (Ga48N48)", "r²SCAN+rVV10": 891.3, "r²SCAN": 947.1, "PBEsol": 860.5, "LDA": 880.6, "HSE06": 955.1, "RPA@r²SCAN": 882.7}, {"member": "n = 1 (Ga45Mg2NbN48)", "r²SCAN+rVV10": 793.4, "r²SCAN": 848.7, "PBEsol": 761.7, "LDA": 776.6, "HSE06": 856.3}, {"member": "n = 2 (Ga42Mg4Nb2N48)", "r²SCAN+rVV10": 717.0, "r²SCAN": 771.6, "PBEsol": 684.2, "LDA": 694.9, "HSE06": 779.1}, {"member": "n = 4 (Ga36Mg8Nb4N48)", "r²SCAN+rVV10": 548.8, "r²SCAN": 602.3, "PBEsol": 516.1, "LDA": 517.8, "HSE06": 607.5}, {"member": "n = 6 (Ga30Mg12Nb6N48)", "r²SCAN+rVV10": 386.8, "r²SCAN": 439.8, "PBEsol": 356.7, "LDA": 349.3, "HSE06": 441.6}, {"member": "n = 8 (Ga24Mg16Nb8N48)", "r²SCAN+rVV10": 225.3, "r²SCAN": 277.3, "PBEsol": 198.5, "LDA": 182.8, "HSE06": 276.4}], "agreement": {"margin": 2.0, "all methods": {"on_each_member's_sign": {"agree": 6, "disagree": 0}, "on_each_pair's_order": {"agree": 15, "disagree": 0}}, "r²SCAN against r²SCAN+rVV10": {"on_each_member's_sign": {"agree": 6, "disagree": 0}, "on_each_pair's_order": {"agree": 15, "disagree": 0}, "mean_difference": 54.0, "mean_absolute_difference_as_percent_of_the_mean_size": 9.1, "mean_absolute_difference_in_changes_between_members_as_percent_of_their_mean_size": 0.6}, "PBEsol against r²SCAN+rVV10": {"on_each_member's_sign": {"agree": 6, "disagree": 0}, "on_each_pair's_order": {"agree": 15, "disagree": 0}, "mean_difference": -30.8, "mean_absolute_difference_as_percent_of_the_mean_size": 5.2, "mean_absolute_difference_in_changes_between_members_as_percent_of_their_mean_size": 0.8}, "LDA against r²SCAN+rVV10": {"on_each_member's_sign": {"agree": 6, "disagree": 0}, "on_each_pair's_order": {"agree": 15, "disagree": 0}, "mean_difference": -26.8, "mean_absolute_difference_as_percent_of_the_mean_size": 4.5, "mean_absolute_difference_in_changes_between_members_as_percent_of_their_mean_size": 4.9}, "HSE06 against r²SCAN+rVV10": {"on_each_member's_sign": {"agree": 6, "disagree": 0}, "on_each_pair's_order": {"agree": 15, "disagree": 0}, "mean_difference": 58.9, "mean_absolute_difference_as_percent_of_the_mean_size": 9.9, "mean_absolute_difference_in_changes_between_members_as_percent_of_their_mean_size": 1.9}}}, {"quantity": "the wurtzite phase's gap, in eV", "methods_and_checks": ["DFT, from structures that the learned potential PET-MAD proposed. Each semilocal functional has its own relaxations, and any other method is a single point on those of r²SCAN+rVV10. The gap counts a defect's level. The nearest checks against measurements follow. The HSE06 gap, against AlScN, AlBN, AlYN and ZnMgO films: 12% off on 13 values (mark 10%); the changes are 39% off; 7 of 8 go the right way. This missed our marks."], "members": [{"member": "n = 0 (Ga48N48)", "r²SCAN+rVV10": 2.37, "r²SCAN": 2.36, "PBEsol": 1.89, "LDA": 2.13, "HSE06": 3.26, "G₀W₀@r²SCAN": 3.6}, {"member": "n = 1 (Ga45Mg2NbN48)", "r²SCAN+rVV10": 2.33, "r²SCAN": 2.32, "PBEsol": 1.85, "LDA": 2.07, "HSE06": 3.21}, {"member": "n = 2 (Ga42Mg4Nb2N48)", "r²SCAN+rVV10": 2.32, "r²SCAN": 2.32, "PBEsol": 1.85, "LDA": 2.05, "HSE06": 3.19}, {"member": "n = 4 (Ga36Mg8Nb4N48)", "r²SCAN+rVV10": 1.9, "r²SCAN": 1.92, "PBEsol": 1.59, "LDA": 1.53, "HSE06": 2.72}, {"member": "n = 6 (Ga30Mg12Nb6N48)", "r²SCAN+rVV10": 1.56, "r²SCAN": 1.57, "PBEsol": 1.28, "LDA": 1.23, "HSE06": 2.38}, {"member": "n = 8 (Ga24Mg16Nb8N48)", "r²SCAN+rVV10": 1.52, "r²SCAN": 1.54, "PBEsol": 1.27, "LDA": 1.22, "HSE06": 2.31}], "agreement": {"margin": 0.03, "all methods": {"on_each_member's_sign": {"agree": 6, "disagree": 0}, "on_each_pair's_order": {"agree": 13, "disagree": 0, "too_close_to_tell": 2}}, "r²SCAN against r²SCAN+rVV10": {"on_each_member's_sign": {"agree": 6, "disagree": 0}, "on_each_pair's_order": {"agree": 13, "disagree": 0, "too_close_to_tell": 2}, "mean_difference": 0.005, "mean_absolute_difference_as_percent_of_the_mean_size": 0.6, "mean_absolute_difference_in_changes_between_members_as_percent_of_their_mean_size": 3.6}, "PBEsol against r²SCAN+rVV10": {"on_each_member's_sign": {"agree": 6, "disagree": 0}, "on_each_pair's_order": {"agree": 13, "disagree": 0, "too_close_to_tell": 2}, "mean_difference": -0.378, "mean_absolute_difference_as_percent_of_the_mean_size": 18.9, "mean_absolute_difference_in_changes_between_members_as_percent_of_their_mean_size": 27.4}, "LDA against r²SCAN+rVV10": {"on_each_member's_sign": {"agree": 6, "disagree": 0}, "on_each_pair's_order": {"agree": 13, "disagree": 0, "too_close_to_tell": 2}, "mean_difference": -0.295, "mean_absolute_difference_as_percent_of_the_mean_size": 14.8, "mean_absolute_difference_in_changes_between_members_as_percent_of_their_mean_size": 12.8}, "HSE06 against r²SCAN+rVV10": {"on_each_member's_sign": {"agree": 6, "disagree": 0}, "on_each_pair's_order": {"agree": 14, "disagree": 0, "too_close_to_tell": 1}, "mean_difference": 0.845, "mean_absolute_difference_as_percent_of_the_mean_size": 42.3, "mean_absolute_difference_in_changes_between_members_as_percent_of_their_mean_size": 10.5}}}, {"quantity": "the barrier to uniform reversal by the layered hexagonal structure, in meV per formula unit", "methods_and_checks": ["DFT, from structures that the learned potential PET-MAD proposed. Each semilocal functional has its own relaxations, and any other method is a single point on those of r²SCAN+rVV10. A barrier is its top over the starting state, so it leaves out the larger climb from any lower structure on the way. Barriers have no measured values. The nearest checks against measurements follow, for r²SCAN+rVV10. The steepest slope of a uniform reversal's energy against its polarisation, in stress-free cells, against alloy films' coercive fields: 4.0 times as large on 9 values (mark 50%). This missed our marks. In clamped AlScN it's 6 times. Films switch by nuclei and moving walls. That slope's relative changes, against those of coercive fields: the changes are 39% off; 12 of 14 go the right way. This met our marks."], "members": [{"member": "n = 0 (Ga48N48)", "r²SCAN+rVV10": 490.2, "r²SCAN": 495.4, "PBEsol": 468.1, "LDA": 487.0, "HSE06": 489.7, "RPA@r²SCAN": 488.3}, {"member": "n = 1 (Ga45Mg2NbN48)", "r²SCAN+rVV10": 431.0, "r²SCAN": 437.3, "PBEsol": 409.9, "LDA": 425.3, "HSE06": 432.2}, {"member": "n = 2 (Ga42Mg4Nb2N48)", "r²SCAN+rVV10": 389.1, "r²SCAN": 396.3, "PBEsol": 368.6, "LDA": 381.4, "HSE06": 391.6}, {"member": "n = 4 (Ga36Mg8Nb4N48)", "r²SCAN+rVV10": 315.8, "r²SCAN": 326.2, "PBEsol": 296.7, "LDA": 302.4, "HSE06": 324.2}, {"member": "n = 6 (Ga30Mg12Nb6N48)", "r²SCAN+rVV10": 206.4, "r²SCAN": 218.0, "PBEsol": 190.6, "LDA": 189.5, "HSE06": 215.5}, {"member": "n = 8 (Ga24Mg16Nb8N48)", "r²SCAN+rVV10": 116.2, "r²SCAN": 129.4, "PBEsol": 102.5, "LDA": 95.7, "HSE06": 127.1}], "agreement": {"margin": 2.0, "all methods": {"on_each_member's_sign": {"agree": 6, "disagree": 0}, "on_each_pair's_order": {"agree": 15, "disagree": 0}}, "r²SCAN against r²SCAN+rVV10": {"on_each_member's_sign": {"agree": 6, "disagree": 0}, "on_each_pair's_order": {"agree": 15, "disagree": 0}, "mean_difference": 8.98, "mean_absolute_difference_as_percent_of_the_mean_size": 2.8, "mean_absolute_difference_in_changes_between_members_as_percent_of_their_mean_size": 2.3}, "PBEsol against r²SCAN+rVV10": {"on_each_member's_sign": {"agree": 6, "disagree": 0}, "on_each_pair's_order": {"agree": 15, "disagree": 0}, "mean_difference": -18.7, "mean_absolute_difference_as_percent_of_the_mean_size": 5.8, "mean_absolute_difference_in_changes_between_members_as_percent_of_their_mean_size": 2.3}, "LDA against r²SCAN+rVV10": {"on_each_member's_sign": {"agree": 6, "disagree": 0}, "on_each_pair's_order": {"agree": 15, "disagree": 0}, "mean_difference": -11.2, "mean_absolute_difference_as_percent_of_the_mean_size": 3.5, "mean_absolute_difference_in_changes_between_members_as_percent_of_their_mean_size": 4.8}, "HSE06 against r²SCAN+rVV10": {"on_each_member's_sign": {"agree": 6, "disagree": 0}, "on_each_pair's_order": {"agree": 15, "disagree": 0}, "mean_difference": 5.27, "mean_absolute_difference_as_percent_of_the_mean_size": 1.7, "mean_absolute_difference_in_changes_between_members_as_percent_of_their_mean_size": 3.3}}}, {"quantity": "the barrier on the lowest free path found, in meV per formula unit", "methods_and_checks": ["DFT, from structures that the learned potential PET-MAD proposed. Each semilocal functional has its own relaxations, and any other method is a single point on those of r²SCAN+rVV10. A barrier is its top over the starting state, so it leaves out the larger climb from any lower structure on the way. On a free path the rows of atoms needn't reverse in step, so its barrier depends on the cell's size. The main method is r²SCAN+rVV10. The other methods have only the saddle that is highest in the main one. Barriers have no measured values. The nearest checks against measurements follow, for r²SCAN+rVV10. The steepest slope of a uniform reversal's energy against its polarisation, in stress-free cells, against alloy films' coercive fields: 4.0 times as large on 9 values (mark 50%). This missed our marks. In clamped AlScN it's 6 times. Films switch by nuclei and moving walls. That slope's relative changes, against those of coercive fields: the changes are 39% off; 12 of 14 go the right way. This met our marks."], "members": [{"member": "n = 0 (Ga48N48)", "r²SCAN+rVV10": 126.2, "r²SCAN": 120.0, "PBEsol": 118.5, "LDA": 126.6, "HSE06": 116.4}, {"member": "n = 1 (Ga45Mg2NbN48)", "r²SCAN+rVV10": 115.2, "r²SCAN": 109.7, "PBEsol": 107.7, "LDA": 114.8, "HSE06": 106.5}, {"member": "n = 2 (Ga42Mg4Nb2N48)", "r²SCAN+rVV10": 111.1, "r²SCAN": 105.6, "PBEsol": 104.2, "LDA": 110.9, "HSE06": 102.1}, {"member": "n = 4 (Ga36Mg8Nb4N48)", "r²SCAN+rVV10": 100.5, "r²SCAN": 95.6, "PBEsol": 94.5, "LDA": 100.1, "HSE06": 92.6}, {"member": "n = 6 (Ga30Mg12Nb6N48)", "r²SCAN+rVV10": 78.7, "r²SCAN": 74.2, "PBEsol": 73.5, "LDA": 78.2, "HSE06": 71.1}, {"member": "n = 8 (Ga24Mg16Nb8N48)", "r²SCAN+rVV10": 58.0, "r²SCAN": 54.1, "PBEsol": 53.1, "LDA": 56.9, "HSE06": 51.1}], "agreement": {"margin": 2.0, "all methods": {"on_each_member's_sign": {"agree": 6, "disagree": 0}, "on_each_pair's_order": {"agree": 15, "disagree": 0}}, "r²SCAN against r²SCAN+rVV10": {"on_each_member's_sign": {"agree": 6, "disagree": 0}, "on_each_pair's_order": {"agree": 15, "disagree": 0}, "mean_difference": -5.08, "mean_absolute_difference_as_percent_of_the_mean_size": 5.2, "mean_absolute_difference_in_changes_between_members_as_percent_of_their_mean_size": 3.3}, "PBEsol against r²SCAN+rVV10": {"on_each_member's_sign": {"agree": 6, "disagree": 0}, "on_each_pair's_order": {"agree": 15, "disagree": 0}, "mean_difference": -6.37, "mean_absolute_difference_as_percent_of_the_mean_size": 6.5, "mean_absolute_difference_in_changes_between_members_as_percent_of_their_mean_size": 4.7}, "LDA against r²SCAN+rVV10": {"on_each_member's_sign": {"agree": 6, "disagree": 0}, "on_each_pair's_order": {"agree": 15, "disagree": 0}, "mean_difference": -0.367, "mean_absolute_difference_as_percent_of_the_mean_size": 0.5, "mean_absolute_difference_in_changes_between_members_as_percent_of_their_mean_size": 1.8}, "HSE06 against r²SCAN+rVV10": {"on_each_member's_sign": {"agree": 6, "disagree": 0}, "on_each_pair's_order": {"agree": 15, "disagree": 0}, "mean_difference": -8.32, "mean_absolute_difference_as_percent_of_the_mean_size": 8.5, "mean_absolute_difference_in_changes_between_members_as_percent_of_their_mean_size": 4.2}}}, {"quantity": "the polarisation that reverses by the layered hexagonal structure, in μC/cm²", "methods_and_checks": ["DFT, from structures that the learned potential PET-MAD proposed. Each semilocal functional has its own relaxations, and any other method is a single point on those of r²SCAN+rVV10. The nearest checks against measurements follow, for r²SCAN+rVV10. The polarisation, against the remanent one of AlScN, AlBN, AlYN, AlGdN, GaScN and ZnMgO films: 7% off on 15 values (mark 10%); the changes are 37% off; 6 of 6 go the right way. This met our marks."], "members": [{"member": "n = 0 (Ga48N48)", "r²SCAN+rVV10": 134.2, "r²SCAN": 133.5, "PBEsol": 133.7, "LDA": 136.6}, {"member": "n = 1 (Ga45Mg2NbN48)", "r²SCAN+rVV10": 132.5, "r²SCAN": 131.9, "PBEsol": 132.1, "LDA": 134.8}, {"member": "n = 2 (Ga42Mg4Nb2N48)", "r²SCAN+rVV10": 130.6, "r²SCAN": 130.1, "PBEsol": 130.3, "LDA": 133.0}, {"member": "n = 4 (Ga36Mg8Nb4N48)", "r²SCAN+rVV10": 128.9, "r²SCAN": 128.5, "PBEsol": 128.6, "LDA": 131.0}, {"member": "n = 6 (Ga30Mg12Nb6N48)", "r²SCAN+rVV10": 125.1, "r²SCAN": 124.8, "PBEsol": 124.8, "LDA": 127.0}, {"member": "n = 8 (Ga24Mg16Nb8N48)", "r²SCAN+rVV10": 117.9, "r²SCAN": 117.8, "PBEsol": 117.5, "LDA": 119.1}], "agreement": {"margin": 0.3, "all methods": {"on_each_member's_sign": {"agree": 6, "disagree": 0}, "on_each_pair's_order": {"agree": 15, "disagree": 0}}, "r²SCAN against r²SCAN+rVV10": {"on_each_member's_sign": {"agree": 6, "disagree": 0}, "on_each_pair's_order": {"agree": 15, "disagree": 0}, "mean_difference": -0.433, "mean_absolute_difference_as_percent_of_the_mean_size": 0.3, "mean_absolute_difference_in_changes_between_members_as_percent_of_their_mean_size": 3.8}, "PBEsol against r²SCAN+rVV10": {"on_each_member's_sign": {"agree": 6, "disagree": 0}, "on_each_pair's_order": {"agree": 15, "disagree": 0}, "mean_difference": -0.367, "mean_absolute_difference_as_percent_of_the_mean_size": 0.3, "mean_absolute_difference_in_changes_between_members_as_percent_of_their_mean_size": 1.3}, "LDA against r²SCAN+rVV10": {"on_each_member's_sign": {"agree": 6, "disagree": 0}, "on_each_pair's_order": {"agree": 15, "disagree": 0}, "mean_difference": 2.05, "mean_absolute_difference_as_percent_of_the_mean_size": 1.6, "mean_absolute_difference_in_changes_between_members_as_percent_of_their_mean_size": 7.3}}}]}